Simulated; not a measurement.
{"formula": "CuAlTe2", "space_group": "I-42d", "property": "the gap in a hybrid whose share of exact exchange follows the crystal's screening", "method": {"name": "a dielectric-dependent hybrid, starting from the crystal as relaxed in r²SCAN+rVV10", "program": "dft", "run_in": "DD-r²SCANH with spin–orbit coupling", "in_general": "DD-r²SCANH is r²SCAN with a share 1/ε∞ of exact exchange at every range. Elements beyond Ni bring spin–orbit coupling, except beside some lanthanides. Zero-point motion, narrowing wide gaps by up to 1 eV, is omitted. Allowing for both, over 39 solids (Riemelmoser et al., 2026, Nat. Commun. 17, 8323) its mean error was 0.1 eV for gaps under 4.5 eV and 0.4 above. HSE06 rivals it only below 2 eV. The DFT code gives the permittivity and the levels, and our own scripts find the band edges among them.", "caveats": ["This hybrid has no fitted number, but its authors chose r²SCAN as its base by agreement with measured band gaps, and this crystal may have been among those compared."]}, "structure": {"cell": {"a": 6.014, "c": 11.955}, "sites": [["Cu", "4a", 0, 0, 0], ["Al", "4b", 0, 0, 0.5], ["Te", "8d", 0.2408, 0.25, 0.125]], "relaxed_in": "r²SCAN+rVV10", "starting_structure": "a calculated one from the Materials Project"}, "values": {"band_gap_by_DD-r²SCANH_in_eV": 2.2, "excess_of_the_least_direct_gap_over_the_band_gap_by_DD-r²SCANH_in_eV": 0.03, "electronic_permittivity_by_r²SCAN": 8.58}, "notes_on_the_results": {"notes": ["The DFT code calculated the crystal as relaxed in r²SCAN+rVV10, with no atom moved, in the dielectric-dependent hybrid DD-r²SCANH, which here is r²SCAN with 11.7% exact exchange at every range.", "That share is the inverse of the electronic permittivity, which by perturbation theory in r²SCAN is 8.58, the mean of the principal values 8.55, 8.59 and 8.59.", "Band gap in DD-r²SCANH, with spin–orbit coupling: 2.20 eV, indirect, from Γ to a point near k = (0.06, 0, 1). The least direct gap is 2.23 eV, at Γ. Without the coupling the band gap is 2.39 eV. Here k is in the reciprocal axes of the conventional cell."]}, "run_times": {"this_calculation": ["r²SCAN DFPT permittivity and Born charges with their ground state (8 atoms, 75 k-points, 7×7×7 k-mesh for the density and further k-points of its own for the field's response): 2.1 min on 4 vCPUs (AMD EPYC).", "r²SCAN-based global hybrid single point with band energies (8 atoms, 75 k-points, bands at 4 k-points): 64 s on 16 vCPUs (AMD EPYC).", "r²SCAN+SOC single point with band energies (8 atoms, 32 k-points, with a search for the band edges over many further k-points): 6 s on 16 vCPUs (AMD EPYC).", "r²SCAN-based global hybrid+SOC single point with band energies (8 atoms, 75 k-points, bands at 1 k-point): 2.6 min on 32 vCPUs (AMD EPYC).", "Together these used 1.9 vCPU-hours."]}}